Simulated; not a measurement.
{"formula": "TaNbO5", "space_group": "Cc", "property": "band gap under pressure", "method": {"name": "r²SCAN, from cells of slightly less and more volume with the shape and atoms relaxed, at 0 K", "program": "dft", "known_error": "In our tests of r²SCAN on nine mostly stiff crystals without moments, the gap's dE/d ln V was on average 1.0 eV from the measured one and its dE/dP 7 meV per GPa, though a soft crystal's error per GPa can be many times that."}, "notes": ["The slopes leave out spin–orbit coupling, which can change them.", "The remaining notes are on the crystal's structure and ground state.", "Another structure of this formula, one from our own calculations in space group P-1, lies 47 meV per atom below the crystal.", "In a wide-gap oxide of Ti, V, Nb, Ta, Mo or W, the gap in r²SCAN is typically 0 to 15% below the measured edge of absorption, by our tests."], "caution": "Some of these results are doubtful; see the notes after them.", "structure": {"cell": {"a": 8.301, "b": 6.425, "c": 7.726, "beta": 117.77}, "sites": [["Ta", "4a", 0, 0.0145, 0], ["Nb", "4a", 0.0032, 0.4426, 0.3179], ["O", "4a", 0.0026, 0.0965, 0.2367], ["O", "4a", 0.0305, 0.2961, 0.9322], ["O", "4a", 0.2405, 0.4505, 0.3386], ["O", "4a", 0.2679, 0.0347, 0.6163], ["O", "4a", 0.4852, 0.2049, 0.0181]], "relaxed_in": "r²SCAN", "starting_structure": "a calculated one from the Alexandria database"}, "values": {"gap_slope_with_pressure_meV_per_GPa": null, "gap_slope_with_log_volume_eV": null, "least_direct_gap_slope_with_log_volume_eV": null, "hydrostatic_bulk_modulus_GPa": 96.4}, "ground_state": {"method": "r²SCAN", "program": "dft", "energy_above_hull_meV_per_atom": 50, "band_gap_eV": 3.31, "band_gap_with_spin_orbit_eV": 3.31, "magnetic_order": "none"}, "notes_on_the_results": {"notes": ["With 2% less and more volume (steps of 0.02 in ln V), and the shape and atoms relaxed, the pressure changes by +2.10 and −1.75 GPa, which is a bulk modulus of 96.4 GPa. Each 1% of volume changes a by 0.08%, b by 0.38% and c by 0.70%, and the angles too.", "The r²SCAN gap changes by −3 meV when squeezed and by −8 meV when stretched. Those make no single slope. The squeezed side alone gives a dE/d ln V of 0.17 eV and the stretched side −0.40, and neither counts as a result.", "The least direct gap changes by −3 meV when squeezed and by −8 meV when stretched. Those make no single slope. The squeezed side alone gives a dE/d ln V of 0.17 eV and the stretched side −0.40, and neither counts as a result."]}, "run_times": {"this_property": ["r²SCAN relaxation in a fixed cell, 9 runs (14 atoms, 245 k-points): from 20 s (4 steps) to 39 s (8 steps) on 16 vCPUs (AMD EPYC), summing to 4.2 min.", "r²SCAN single point with band energies, 3 runs (14 atoms, 60 k-points): from 24 s (bands at 65 k-points) to 24 s (bands at 61 k-points) on 4 vCPUs (AMD EPYC), summing to 72 s.", "Together these used 72 vCPU-minutes."]}}